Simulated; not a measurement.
{"formula": "VCrMn2", "space_group": "Fm-3m", "property": "orbital make-up of the electronic states", "method": {"name": "r²SCAN, with Löwdin's projections of the states", "program": "our DFT code", "known_error": "In our tests on 61 crystals, our DFT code and VASP agreed within 0.05 eV on a centre and 1 point on a share nine times in ten, but another choice of orbitals often changes a share by 10 to 60% of itself, and typically moves a centre by 0.1 eV, or by 0.3 for an early metal's d and 0.7 for a metal's p."}, "notes": ["Our DFT code projects the states on free atoms' orbitals, made orthogonal by Löwdin's method, and our own script averages over energy, so counts and shares are approximate.", "A shell's centre is the mean energy of the middle 80% of its filled states, over all its element's atoms, and its marks are the means around their 10% and 90% points. Its count includes its share of the bonds, so a formally empty shell has one too.", "Energies are from the Fermi level, and states are counted down to −12 eV, or −17 for V 3d and Cr 3d. A shell may have gaps between its marks, so its centre is a mean and needn't be a level. Weight in a distant band can pull a mark far out, and the centre too.", "Densities of states are of both spins, and are converged to about 5%, except beside narrow peaks and in dips. Those at the Fermi level are averaged over about 0.1 eV, so beside a steep edge they take in its tail.", "The rest of the states lies in shells that aren't named, such as most elements' outer s, or in no orbital, as between the atoms. Most metals' empty p shells aren't projected on, so their neighbours' counts and shares take in part of that weight.", "The remaining notes are on the crystal's structure and ground state.", "r²SCAN can give a metal moments that are too large, or that the real one lacks, and can choose the wrong order.", "r²SCAN's large moments on Mn made several metals' volumes over 5% too large in our tests."], "structure": {"cell": {"a": 6.05}, "sites": [["V", "4a", 0, 0, 0], ["Cr", "4b", 0.5, 0.5, 0.5], ["Mn", "8c", 0.25, 0.25, 0.25]], "relaxed_in": "r²SCAN", "starting_structure": "a calculated one from the Alexandria database"}, "values": {"filled_shells": {"V 3d": {"electrons_per_atom": 4.0, "centre_eV": -1.92, "lower_mark_eV": -3.9, "upper_mark_eV": -0.9}, "Cr 3d": {"electrons_per_atom": 5.0, "centre_eV": -2.75, "lower_mark_eV": -4.1, "upper_mark_eV": -1.1}, "Mn 3d": {"electrons_per_atom": 5.6, "centre_eV": -3.07, "lower_mark_eV": -4.2, "upper_mark_eV": -1.5}}, "states_at_the_fermi_level_per_eV_per_atom": 0.29, "mean_states_per_eV_per_atom_in_ranges_from_the_fermi_level": {"−1.5 to 0 eV": 0.82, "−0.3 to 0 eV": 0.29, "0 to 0.3 eV": 0.33, "0 to 1.5 eV": 1.07}, "shares_at_the_fermi_level_percent": {"Cr 3d": 26, "Mn 3d": 22, "V 3d": 20, "the rest": 32}, "states_at_the_fermi_level_per_eV_per_atom_of_its_element": {"V 3d": 0.23, "Cr 3d": 0.31, "Mn 3d": 0.13}}, "ground_state": {"method": "r²SCAN", "program": "our DFT code", "energy_above_hull_meV_per_atom": 0, "magnetic_order": "ferrimagnetic"}, "notes_on_the_results": {"notes": ["Within 1.5 eV of the Fermi level the density of states, per eV and atom and averaged over about 0.1 eV, is highest (2.21) at +1.15 eV. It stays above half of that from +0.63 to +1.33 eV. Within 1.5 eV of the Fermi level it is lowest (0.29) at −0.20 eV."]}, "run_times": {"this_property": ["Our DFT code, r²SCAN single point with density of states (4 atoms, 10×10×10 k-mesh, 19×19×19 k-mesh for the density of states, spin-polarised): 47 s on 4 vCPUs (Intel Xeon)."]}}